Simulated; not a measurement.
{"formula": "RhSb2", "space_group": "P2_1/c", "property": "point defect", "of": {"defect": "N on Sb's site", "site": ["Sb", "4e", 0.1552, 0.1378, 0.8252]}, "method": {"name": "r²SCAN supercell at one k-point, searched from several starting structures in PBEsol, corrected for its size, and set against HSE06's band edges", "program": "VASP 6.6.1, with our DFT code for the band edges and the permittivity, and pydefect 0.10.1 for the correction", "known_error": "This sort of defect wasn't checked systematically, but donors' levels deeper than 0.1 eV were 0.4 eV from measured ones on average, and anion vacancies' 0.6 eV; formation energies were 0.5 eV off for Schottky and Frenkel pairs, nearly all in halides, and a like calculation of neutral oxygen vacancies was 0.8 eV off; those tests had no host whose gap r²SCAN closes."}, "notes": ["N₂ is taken as no richer than at 1000 K and 1 bar, and all else is at 0 K.", "An electron that might trap itself beside it wasn't sought. Only the nearest neighbours are listed, so longer bonds may be left out."], "caution": "Some of these results are doubtful; see the notes after them.", "values": {"host_band_gap_eV": 0.12, "stable_charges": [0], "transition_levels": [], "formation_energy_with_fermi_level_at_valence_band_top_eV": {"0": 4.36, "-2": 4.98}, "formation_energy_with_fermi_level_in_mid_gap_eV": 4.36, "growth_for_these_energies": {"favours_the_defect": "most", "chemical_potentials_from_elements_at_0_K_eV": {"N": -1.03, "Sb": -0.47}, "in_equilibrium_with": ["N₂ gas at 1000 K and 1 bar", "solid RhSb from the Materials Project"]}}, "structure": {"cell": {"a": 6.661, "b": 6.606, "c": 6.738, "beta": 116.21}, "sites": [["Rh", "4e", 0.2288, -0.0001, 0.2133], ["Sb", "4e", 0.1552, 0.1378, 0.8252], ["Sb", "4e", 0.349, 0.6357, 0.1274]], "relaxed_in": "r²SCAN", "starting_structure": "a measured one from the Crystallography Open Database"}, "ground_state": {"method": "r²SCAN", "program": "our DFT code", "energy_above_hull_meV_per_atom": 0, "magnetic_order": "none"}, "notes_on_the_results": {"notes": ["Charges from +2 to −2 were calculated, in a supercell of 48 atoms whose images lie 9.7 Å apart. There, at one mean-value k-point, away from Γ, VASP relaxed 17 defect structures with PBEsol, and then, with r²SCAN, the best at each charge that the defect held. A relaxation stops, often at its first step in the second functional, once it is predicted to gain under 4 meV more in the first or 8 meV in the second, and that gain is counted. One that runs out of steps may have up to 50 meV left. The size correction (after Kumagai and Oba) uses a static permittivity of 32 to 35 by axis, from our DFT code's perturbation theory with r²SCAN. That functional gives this crystal a direct gap of only 0.18 eV, so the permittivity is a rough one, from a coarse k-mesh that avoids the points of high symmetry. Of two sites it is on the one that is lowest at a charge of 0, by 0.74 eV in PBEsol. Its other charges were started only there, and on another site its levels may differ.", "Aligned by the mean electrostatic potential, HSE06's valence-band top lies 0.16 eV below r²SCAN's, and its conduction-band bottom 0.11 eV below r²SCAN's, whose gap is 0.07 eV with the supercell's settings. Spin–orbit coupling is left out, and may narrow that gap by up to a few tenths of an eV. Unless it is said below, a deep level stays put while those edges move, so its depth changes by that edge's shift.", "The defect is neutral at every Fermi level, with no level in the gap. No negative state was found to be stable in the gap (though the crossing (0/−2) lies only 0.19 eV inside the conduction band).", "At a charge of 0, it has 2 Rh at 2.06 to 2.11 Å and 1 Sb at 2.36 Å, where Sb had 3 Rh at 2.61 Å and 1 Sb at 2.87 Å (of which 1 Rh is now 3.12 Å away), and lies 0.4 Å off the site.", "The remaining notes are on the crystal's structure and ground state.", "In r²SCAN, a gap as narrow as this crystal's is often half the real one, or less."]}, "run_times": {"this_property": ["Our DFT code, r²SCAN single point, 2 runs (12 atoms): 11 s (32 k-points) and 26 s (144 k-points) on 4 vCPUs (AMD EPYC).", "Our DFT code, r²SCAN single point with band energies, 2 runs (12 atoms, 96 k-points): 9 s (bands at 56 k-points) and 18 s (bands at 155 k-points) on 16 vCPUs (AMD EPYC).", "Our DFT code, r²SCAN single point with band energies, 3 runs (12 atoms): from 13 s (72 k-points, bands at 4 k-points) to 20 s (96 k-points, bands at 20 k-points) on 4 vCPUs (AMD EPYC), summing to 51 s.", "Our DFT code, HSE06 single point with band energies, 3 runs (12 atoms, 64 k-points): from 4.1 min (bands at 5 k-points) to 5.5 min (bands at 7 k-points) on 16 vCPUs (AMD EPYC), summing to 14 min.", "Our DFT code, r²SCAN DFPT permittivity and Born charges with their ground state (12 atoms, 36 k-points): 4.1 min on 16 vCPUs (AMD EPYC).", "Our DFT code, r²SCAN DFPT Γ-point phonons with their ground state (12 atoms, 36 k-points): 15 min on 16 vCPUs (AMD EPYC).", "pydefect, finite-size charge corrections, 14 runs: 2 to 5 s each on 4 vCPUs (Intel Xeon), summing to 38 s.", "Its runs, timed or not, include those on the perfect crystal, and any on an element, but not those behind its hull of competing phases."]}}